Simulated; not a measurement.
{"formula": "Sr2Ag3InSb4", "space_group": "P-4m2", "property": "electric field gradients and quadrupole couplings", "method": {"name": "r²SCAN+rVV10", "program": "dft", "known_error": "In our tests on 74 crystals, 83 quadrupole couplings of various elements lay typically 10% from the measured ones, and within 25% four times in five, though small ones can be far off."}, "notes": ["The gradients are for atoms at rest. Vzz is the tensor's principal value of largest size. A coupling is the size of eQVzz/h, for the isotope's tabulated quadrupole moment Q (Stone, IAEA, INDC(NDS)-0833, 2021). A site's number counts its element's sites in the structure's order.", "Spin–orbit coupling is left out, which can move the gradients at and beside In and Sb. In our tests it moved some heavy elements' by next to nothing, and Bi's in Bi₂Se₃ by over half."], "caution": "Some of these results are doubtful; see the notes after them.", "values": {"sites": {"Sr": {"Vzz_1e21_V_per_m2": 0.77, "asymmetry": 0.15, "isotope": "87Sr", "quadrupole_coupling_size_MHz": 5.71, "highest_NQR_line_MHz": 0.95}, "Ag1": {"Vzz_1e21_V_per_m2": -1.54, "asymmetry": 0.0}, "Ag2": {"Vzz_1e21_V_per_m2": -3.18, "asymmetry": 0.24}, "In": {"Vzz_1e21_V_per_m2": -7.24, "asymmetry": 0.0, "isotope": "115In", "quadrupole_coupling_size_MHz": 135, "highest_NQR_line_MHz": 22.5}, "Sb1": {"Vzz_1e21_V_per_m2": -26.2, "asymmetry": 0.0, "Vzz_axis": "along c", "isotope": "121Sb", "quadrupole_coupling_size_MHz": 345, "highest_NQR_line_MHz": 103}, "Sb2": {"Vzz_1e21_V_per_m2": -27.2, "asymmetry": 0.0, "Vzz_axis": "along c", "isotope": "121Sb", "quadrupole_coupling_size_MHz": 357, "highest_NQR_line_MHz": 107}, "Sb3": {"Vzz_1e21_V_per_m2": 14.3, "asymmetry": 0.27, "Vzz_axis": "at right angles to c", "isotope": "121Sb", "quadrupole_coupling_size_MHz": 187, "highest_NQR_line_MHz": 55.4}}}, "structure": {"cell": {"a": 4.897, "c": 11.38}, "sites": [["Sr", "2g", 0, 0.5, 0.2676], ["Ag", "1a", 0, 0, 0], ["Ag", "2g", 0, 0.5, 0.6264], ["In", "1b", 0.5, 0.5, 0], ["Sb", "1c", 0.5, 0.5, 0.5], ["Sb", "1d", 0, 0, 0.5], ["Sb", "2g", 0, 0.5, 0.8621]], "relaxed_in": "r²SCAN+rVV10", "starting_structure": "a calculated one from the Alexandria database"}, "ground_state": {"method": "r²SCAN+rVV10", "program": "dft", "energy_above_hull_meV_per_atom": 118, "magnetic_order": "none"}, "notes_on_the_results": {"notes": ["By Löwdin's projections, Sb1's p orbital along the axis of Vzz holds 1.43 electrons, and the two across it 1.13 each on average; Sb2's p orbital along the axis of Vzz holds 1.44 electrons, and the two across it 1.13 each on average; Sb3's p orbital along the axis of Vzz holds 1.12 electrons, and the two across it 1.37 each on average. These counts move charge from anions to cations, so they compare only between sites with like neighbours, and to about 0.03 electron. In our tests such counts followed large changes of a gradient, but not always those of about 10%.", "At Sr, Ag1, Ag2 and In, a coarser mesh of k-points may change the gradient by up to a quarter, or by 0.04 × 10²¹ V/m² where it is small."]}, "run_times": {"this_property": ["r²SCAN+rVV10 single point with electric field gradients, 2 runs (10 atoms): 25 s (648 k-points) and 44 s (1,440 k-points) on 16 vCPUs (Intel Xeon).", "r²SCAN+rVV10 single point (10 atoms, 294 k-points): 78 s on 4 vCPUs (Intel Xeon).", "Together these used 24 vCPU-minutes."]}}